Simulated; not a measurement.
{"material": "amorphous Si₀.₇Al₀.₃O₀.₇₄N₀.₇₄ on monolayer MoS₂", "family": "amorphous insulators on monolayer channels", "design": {"channel": "MoS2", "host": "Si", "guest": "Al", "share": 0.3, "nitrogen": 0.5}, "what": "one cell of amorphous Si₀.₇Al₀.₃O₀.₇₄N₀.₇₄", "formula": "Al15N37O37Si35", "method": "Quenched from the melt with the learned potential PET-MAD, which also gave the vibrations, and relaxed with its cell in r²SCAN (our DFT code). The gap with vibrations is from one snapshot, so its difference from the gap at rest is noisy. A gap is at Γ. It passes over one filled level for every 20 anions, and up to as many empty ones that are spread over fewer than ten atoms. The optical permittivity is from r²SCAN in VASP.", "check_against_measurements": {"summary": "This method failed its check, against 20 barriers for holes by photoemission on MoS₂ and WS₂ of one or more layers. A change of insulator was 1.31 eV off (root mean square), where 0.5 was allowed and predicting no change gives 1.28. The values were 1.0 eV off, and the worst, one each of TiO₂ and ZnO, 2.5 eV. Three changes of channel on silica were 0.95 eV off, against 0.57. Six conduction edges by internal photoemission were from 0.4 eV too low to 1.4 eV too high. These figures are from before hydrogen was tethered to the anions in the melt. The channel's gap, which the barrier for electrons subtracts, is unchecked, as are the density, the permittivity and the bonds.", "properties": {}}, "caveats": ["By our own rule, a cell is partly crystallised if its cations' strongest Bragg peak is over half a perfect crystal's. Glassy ones have 0.15 to 0.4 of it, and some lie between.", "The hybrid's gaps of these glasses can miss those of real films by about 2 eV either way. Silica's is 9.9 eV against a measured 8.9 (Afanas'ev and Stesmans, 2000)."], "quench_ps": 13.8, "partly_crystallised": false, "density_g_cm3": 2.616, "optical_permittivity_zz": 3.0, "gap_ev": {"r2scan": 3.885, "hse06": 4.789, "dielectric_dependent_pbe0": 6.278, "dielectric_dependent_pbe0_with_vibrations": 6.227}, "cations": {"Al": {"anions_around": 4.133, "median_bond_angstrom": 1.86}, "Si": {"anions_around": 4.0, "median_bond_angstrom": 1.702}}, "largest_force_left_ev_angstrom": 0.027, "structure_from_learned_potential": {"lattice_angstrom": [[11.665, 0.0, 0.0], [0.0, 11.665, 0.0], [0.0, 0.0, 11.665]], "sites_fractional": [["O", 0.1766, 0.5715, 0.478], ["O", 0.8292, 0.7126, 0.1175], ["O", 0.2417, 0.5974, 0.213], ["N", 0.9378, 0.1058, 0.866], ["Al", 0.352, 0.2129, 0.5845], ["N", 0.9856, 0.7642, 0.9487], ["Si", 0.2394, 0.6177, 0.6012], ["O", 0.6052, 0.0484, 0.3783], ["Al", 0.8712, 0.3309, 0.6735], ["O", 0.2939, 0.9182, 0.753], ["N", 0.5799, 0.7903, 0.4705], ["O", 0.6659, 0.6084, 0.8472], ["Si", 0.5524, 0.7375, 0.1036], ["N", 0.7062, 0.9637, 0.5905], ["Si", 0.9585, 0.1743, 0.995], ["O", 0.1945, 0.1947, 0.5355], ["Al", 0.3755, 0.2966, 0.3555], ["Al", 0.7148, 0.6918, 0.7373], ["Al", 0.2223, 0.0745, 0.4341], ["Al", 0.4083, 0.0093, 0.7305], ["Si", 0.7852, 0.9084, 0.7037], ["Si", 0.5829, 0.8797, 0.587], ["Si", 0.7995, 0.0776, 0.579], ["Si", 0.1195, 0.5204, 0.1718], ["O", 0.5039, 0.0035, 0.861], ["Si", 0.2595, 0.3294, 0.1513], ["Si", 0.1495, 0.1058, 0.1711], ["N", 0.0394, 0.11, 0.0905], ["Al", 0.8577, 0.5375, 0.5733], ["N", 0.0172, 0.5997, 0.1081], ["N", 0.6299, 0.0543, 0.062], ["Si", 0.7351, 0.1359, 0.1331], ["N", 0.8148, 0.511, 0.995], ["N", 0.0657, 0.8949, 0.759], ["Si", 0.6861, 0.3214, 0.8771], ["O", 0.1896, 0.9527, 0.5311], ["Si", 0.2768, 0.6984, 0.116], ["Al", 0.6023, 0.8862, 0.8478], ["N", 0.6089, 0.8057, 0.7163], ["N", 0.699, 0.4186, 0.3581], ["O", 0.8096, 0.9091, 0.0447], ["O", 0.4726, 0.9588, 0.6065], ["Si", 0.0054, 0.031, 0.7612], ["Si", 0.785, 0.5404, 0.3388], ["N", 0.687, 0.6452, 0.3507], ["O", 0.9968, 0.8609, 0.1687], ["O", 0.219, 0.8244, 0.1708], ["N", 0.2657, 0.1833, 0.1376], ["O", 0.9838, 0.249, 0.6153], ["N", 0.9536, 0.4751, 0.6756], ["N", 0.3696, 0.3672, 0.6242], ["Al", 0.7899, 0.1155, 0.8062], ["Si", 0.6594, 0.3937, 0.497], ["O", 0.7749, 0.1901, 0.6615], ["O", 0.7743, 0.0368, 0.2243], ["N", 0.5692, 0.4956, 0.5443], ["O", 0.1743, 0.3088, 0.7321], ["O", 0.7084, 0.2437, 0.2145], ["N", 0.214, 0.644, 0.9938], ["Si", 0.6289, 0.2968, 0.3143], ["N", 0.3728, 0.147, 0.4348], ["Si", 0.2088, 0.8233, 0.4603], ["Si", 0.1052, 0.8712, 0.2549], ["Si", 0.6775, 0.9161, 0.0943], ["O", 0.7407, 0.6293, 0.6045], ["Si", 0.6664, 0.5382, 0.963], ["O", 0.3832, 0.4458, 0.4146], ["N", 0.8427, 0.7855, 0.7523], ["Al", 0.0408, 0.6242, 0.3982], ["N", 0.8142, 0.3595, 0.8258], ["O", 0.978, 0.3142, 0.9754], ["N", 0.4239, 0.0167, 0.23], ["O", 0.3214, 0.8408, 0.3818], ["N", 0.6582, 0.1854, 0.8618], ["N", 0.163, 0.4147, 0.0863], ["N", 0.4122, 0.7485, 0.1365], ["Si", 0.9104, 0.8163, 0.0685], ["N", 0.1531, 0.0135, 0.2894], ["Si", 0.0666, 0.6443, 0.9775], ["Si", 0.4788, 0.0955, 0.3394], ["Si", 0.7408, 0.0163, 0.3595], ["Si", 0.4294, 0.4743, 0.5475], ["O", 0.0846, 0.5064, 0.3055], ["N", 0.2085, 0.7595, 0.5942], ["O", 0.8243, 0.1817, 0.0426], ["Al", 0.2368, 0.4861, 0.3597], ["Si", 0.9119, 0.4234, 0.9208], ["N", 0.496, 0.2354, 0.2689], ["Al", 0.4192, 0.1488, 0.1362], ["N", 0.0973, 0.7802, 0.3718], ["N", 0.5894, 0.4073, 0.9435], ["Al", 0.3656, 0.8726, 0.2399], ["O", 0.6004, 0.832, 0.9949], ["N", 0.2034, 0.5285, 0.7124], ["O", 0.7764, 0.3986, 0.5724], ["Al", 0.6252, 0.6401, 0.5003], ["Si", 0.282, 0.3993, 0.7373], ["O", 0.375, 0.599, 0.5791], ["Si", 0.1113, 0.2189, 0.648], ["O", 0.3756, 0.1485, 0.7106], ["N", 0.2452, 0.3459, 0.2927], ["Si", 0.6643, 0.787, 0.3457], ["O", 0.8183, 0.0993, 0.4418], ["O", 0.8402, 0.5055, 0.2173], ["Si", 0.5599, 0.1133, 0.9395], ["O", 0.6023, 0.2693, 0.4585], ["Si", 0.1883, 0.883, 0.6764], ["O", 0.117, 0.0967, 0.7121], ["O", 0.767, 0.8814, 0.3689], ["O", 0.3847, 0.3823, 0.0947], ["Si", 0.8718, 0.5811, 0.1104], ["N", 0.0436, 0.5141, 0.894], ["N", 0.3346, 0.4062, 0.876], ["Si", 0.0571, 0.5385, 0.746], ["Al", 0.2145, 0.4814, 0.9532], ["N", 0.8929, 0.0084, 0.6691], ["N", 0.898, 0.5735, 0.4295], ["O", 0.0459, 0.6775, 0.7425], ["Si", 0.4404, 0.349, 0.9686], ["O", 0.6014, 0.6124, 0.0646], ["N", 0.4622, 0.2036, 0.991], ["N", 0.6255, 0.8246, 0.2011], ["O", 0.729, 0.9721, 0.8233], ["Si", 0.9789, 0.7841, 0.7992]]}, "structure_after_r2scan": {"lattice_angstrom": [[11.616, -0.208, -0.094], [-0.208, 11.684, -0.166], [-0.094, -0.166, 11.691]], "sites_fractional": [["O", 0.1759, 0.569, 0.4802], ["O", 0.8319, 0.7107, 0.1203], ["O", 0.241, 0.6031, 0.2098], ["N", 0.9401, 0.1093, 0.871], ["Al", 0.3559, 0.216, 0.5861], ["N", 0.9863, 0.7623, 0.9502], ["Si", 0.2411, 0.6204, 0.6038], ["O", 0.6031, 0.0499, 0.378], ["Al", 0.8708, 0.3299, 0.6694], ["O", 0.2919, 0.9258, 0.7551], ["N", 0.5793, 0.7853, 0.4662], ["O", 0.6659, 0.6047, 0.8422], ["Si", 0.552, 0.7385, 0.099], ["N", 0.7038, 0.9616, 0.5912], ["Si", 0.9557, 0.18, 0.0017], ["O", 0.1957, 0.1945, 0.5371], ["Al", 0.3718, 0.2939, 0.3542], ["Al", 0.7152, 0.689, 0.7353], ["Al", 0.2218, 0.0736, 0.4355], ["Al", 0.4117, 0.0103, 0.7274], ["Si", 0.7803, 0.9055, 0.7053], ["Si", 0.5804, 0.8746, 0.5847], ["Si", 0.7997, 0.0749, 0.5806], ["Si", 0.1219, 0.5203, 0.1699], ["O", 0.5041, 0.9993, 0.8584], ["Si", 0.2591, 0.3271, 0.1467], ["Si", 0.1459, 0.1072, 0.1753], ["N", 0.03, 0.1197, 0.1031], ["Al", 0.8612, 0.5376, 0.5723], ["N", 0.0186, 0.5973, 0.1075], ["N", 0.6299, 0.0522, 0.0595], ["Si", 0.7334, 0.1359, 0.1355], ["N", 0.813, 0.5124, 0.9923], ["N", 0.0644, 0.898, 0.7595], ["Si", 0.6852, 0.32, 0.8728], ["O", 0.1905, 0.9529, 0.5325], ["Si", 0.2762, 0.7007, 0.1146], ["Al", 0.6018, 0.8842, 0.8482], ["N", 0.6132, 0.8039, 0.7134], ["N", 0.6967, 0.4204, 0.3599], ["O", 0.8117, 0.9056, 0.0438], ["O", 0.4687, 0.9479, 0.606], ["Si", 0.0056, 0.0333, 0.7652], ["Si", 0.7867, 0.5402, 0.3374], ["N", 0.6925, 0.6456, 0.348], ["O", 0.9992, 0.862, 0.1695], ["O", 0.2206, 0.8258, 0.1716], ["N", 0.2634, 0.1801, 0.131], ["O", 0.9825, 0.2471, 0.6116], ["N", 0.9566, 0.4741, 0.6711], ["N", 0.3719, 0.3714, 0.6295], ["Al", 0.7916, 0.1158, 0.8057], ["Si", 0.6566, 0.3971, 0.4979], ["O", 0.775, 0.1888, 0.6619], ["O", 0.7667, 0.0309, 0.2211], ["N", 0.5687, 0.4993, 0.5427], ["O", 0.1735, 0.3131, 0.7318], ["O", 0.711, 0.237, 0.2267], ["N", 0.2139, 0.6459, 0.9904], ["Si", 0.6267, 0.296, 0.3167], ["N", 0.3726, 0.1483, 0.4347], ["Si", 0.2132, 0.8238, 0.461], ["Si", 0.1084, 0.8704, 0.2563], ["Si", 0.6822, 0.9183, 0.0978], ["O", 0.7462, 0.6305, 0.6005], ["Si", 0.6654, 0.5386, 0.9587], ["O", 0.3754, 0.4417, 0.4208], ["N", 0.8428, 0.7871, 0.7551], ["Al", 0.0442, 0.6229, 0.3963], ["N", 0.8144, 0.3587, 0.822], ["O", 0.9728, 0.3197, 0.9811], ["N", 0.4225, 0.0185, 0.2259], ["O", 0.3248, 0.8472, 0.383], ["N", 0.6589, 0.1824, 0.8607], ["N", 0.1668, 0.4151, 0.0842], ["N", 0.4132, 0.7509, 0.135], ["Si", 0.9109, 0.815, 0.0685], ["N", 0.1524, 0.0154, 0.2919], ["Si", 0.0661, 0.644, 0.9777], ["Si", 0.4773, 0.0976, 0.3382], ["Si", 0.7375, 0.0167, 0.359], ["Si", 0.4283, 0.4778, 0.5509], ["O", 0.086, 0.5033, 0.3025], ["N", 0.2098, 0.7612, 0.5942], ["O", 0.8214, 0.1854, 0.0474], ["Al", 0.2284, 0.4735, 0.3672], ["Si", 0.9103, 0.4244, 0.9206], ["N", 0.4936, 0.2358, 0.2681], ["Al", 0.4165, 0.1479, 0.1332], ["N", 0.1008, 0.7782, 0.3702], ["N", 0.5888, 0.4046, 0.9392], ["Al", 0.3685, 0.8731, 0.2398], ["O", 0.5996, 0.8311, 0.9932], ["N", 0.2063, 0.5327, 0.7149], ["O", 0.7738, 0.3993, 0.5736], ["Al", 0.6299, 0.6406, 0.4957], ["Si", 0.2836, 0.4048, 0.7394], ["O", 0.3767, 0.6026, 0.5825], ["Si", 0.1099, 0.2194, 0.6464], ["O", 0.3887, 0.1499, 0.7067], ["N", 0.2417, 0.3398, 0.2887], ["Si", 0.6649, 0.7849, 0.343], ["O", 0.8186, 0.0988, 0.4444], ["O", 0.8372, 0.5043, 0.2148], ["Si", 0.5605, 0.1111, 0.9391], ["O", 0.599, 0.2709, 0.4597], ["Si", 0.1859, 0.8861, 0.6765], ["O", 0.1155, 0.1005, 0.7124], ["O", 0.7661, 0.8844, 0.3707], ["O", 0.3879, 0.3772, 0.0956], ["Si", 0.8722, 0.5802, 0.111], ["N", 0.0426, 0.5132, 0.8926], ["N", 0.335, 0.4085, 0.8791], ["Si", 0.0591, 0.54, 0.7468], ["Al", 0.2152, 0.4829, 0.9538], ["N", 0.8904, 0.0094, 0.6734], ["N", 0.9014, 0.5707, 0.4291], ["O", 0.048, 0.6789, 0.7463], ["Si", 0.4402, 0.3457, 0.9681], ["O", 0.5977, 0.6134, 0.0575], ["N", 0.4632, 0.2007, 0.9899], ["N", 0.6292, 0.8233, 0.1992], ["O", 0.7294, 0.9716, 0.8254], ["Si", 0.9796, 0.7848, 0.8016]]}, "run_times": ["r²SCAN and HSE06 on the channel in our DFT code, 2 runs (3 to 12 atoms): 8 to 30 s each on 16 vCPUs (AMD EPYC, Intel Xeon).", "melt, quench and vibrations of the glass with PET-MAD, 6 runs (124 atoms): 2,562 to 3,800 s each on 4 vCPUs (AMD EPYC).", "r²SCAN relaxation of the glass in our DFT code, 6 runs (124 atoms): 82 to 322 s each on 16 vCPUs (AMD EPYC, Intel Xeon).", "levels of the glass in our DFT code, once with HSE06 and twice with dielectric-dependent PBE0, 6 runs (124 atoms): 240 to 288 s each on 16 vCPUs (AMD EPYC).", "melt and quench of the film with PET-MAD, 16 runs (150 atoms): 2,241 to 3,450 s each on 4 vCPUs (AMD EPYC).", "relaxation of the sheet on the film with PET-MAD and D3, 16 runs (186 atoms): 435 to 943 s each on 4 vCPUs (AMD EPYC).", "r²SCAN+rVV10 relaxation of the stack in our DFT code, 16 runs (186 atoms): 49 to 140 s each on 16 vCPUs (AMD EPYC, Intel Xeon)."]}